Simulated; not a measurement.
{"formula": "LaRh2SbP", "space_group": "P4/nmm", "property": "electric field gradients and quadrupole couplings", "method": {"name": "r²SCAN", "program": "dft", "known_error": "In our tests on 74 crystals, 83 quadrupole couplings of various elements lay typically 10% from the measured ones, and within 25% four times in five, though small ones can be far off."}, "notes": ["The gradients are for atoms at rest. Vzz is the tensor's principal value of largest size. A coupling is the size of eQVzz/h, for the isotope's tabulated quadrupole moment Q (Stone, IAEA, INDC(NDS)-0833, 2021). A site's number counts its element's sites in the structure's order.", "Spin–orbit coupling is left out, which can move the gradients at and beside Sb. In our tests it moved some heavy elements' by next to nothing, and Bi's in Bi₂Se₃ by over half."], "caution": "Some of these results are doubtful; see the notes after them.", "values": {"sites": {"La": {"Vzz_1e21_V_per_m2": -3.98, "asymmetry": 0.0, "isotope": "139La", "quadrupole_coupling_size_MHz": 19.8, "highest_NQR_line_MHz": 4.25}, "Rh1": {"Vzz_1e21_V_per_m2": -3.65, "asymmetry": 0.0}, "Rh2": {"Vzz_1e21_V_per_m2": -1.96, "asymmetry": 0.0}, "Sb": {"Vzz_1e21_V_per_m2": -0.63, "asymmetry": 0.0, "Vzz_axis": "along c (towards a neighbouring Rh)", "isotope": "121Sb", "quadrupole_coupling_size_MHz": 8.26, "highest_NQR_line_MHz": 2.48}, "P": {"Vzz_1e21_V_per_m2": -2.82, "asymmetry": 0.0}}}, "structure": {"origin_choice": 2, "cell": {"a": 4.38, "c": 10.115}, "sites": [["La", "2c", 0.25, 0.25, 0.2753], ["Rh", "2a", 0.75, 0.25, 0], ["Rh", "2c", 0.25, 0.25, 0.5921], ["Sb", "2c", 0.25, 0.25, 0.8556], ["P", "2b", 0.75, 0.25, 0.5]], "relaxed_in": "r²SCAN", "starting_structure": "a calculated one from the Open Quantum Materials Database"}, "ground_state": {"method": "r²SCAN", "program": "dft", "energy_above_hull_meV_per_atom": 0, "magnetic_order": "none"}, "notes_on_the_results": {"notes": ["At Sb, a coarser mesh of k-points changes the gradient by 5%.", "By Löwdin's projections, Sb's p orbital along the axis of Vzz holds 1.14 electrons, and the two across it 1.15 each on average. These counts move charge from anions to cations, so they compare only between sites with like neighbours, and to about 0.03 electron. In our tests an imbalance of under 0.2 electron followed the gradient poorly.", "At La, Rh1, Rh2 and P, a coarser mesh of k-points may change the gradient by up to a quarter, or by 0.04 × 10²¹ V/m² where it is small."]}, "run_times": {"this_property": ["r²SCAN single point with electric field gradients (10 atoms, 2,028 k-points): 16 s on 16 vCPUs (AMD EPYC).", "r²SCAN single point with electric field gradients (10 atoms, 968 k-points): 27 s on 4 vCPUs (AMD EPYC).", "r²SCAN single point (10 atoms, 486 k-points): 26 s on 4 vCPUs (AMD EPYC).", "Together these used 7.8 vCPU-minutes."]}}